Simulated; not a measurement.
{"formula": "Tl2Nb3Br9", "space_group": "C2/m", "property": "phonon spectrum", "method": {"name": "harmonic phonons by finite displacements in r²SCAN+rVV10", "program": "The DFT code for the forces and phonopy 4.13 for the interpolation, with our own scripts for the force constants and sums", "known_error": "In our tests of r²SCAN on insulators without moments, the highest optical frequency at Γ, without any longitudinal shift, was typically 1.3% from the measured one (91 crystals) and the entropy at 298 K 1.2% (62), with nine in ten within about 6 and 4%, but one soft polar mode was 30% too low."}, "notes": ["The force constants are from frozen waves at 6 distinct wavevectors, on a superlattice that is at least 19 Å across.", "The LO–TO splitting is from Born charges and ε∞ found by perturbation theory with r²SCAN.", "The sums over the modes are given whether or not the crystal survives to each temperature, and leave out anharmonicity and thermal expansion.", "An instability between the calculated wavevectors could be missed, as could a weak one to a uniform strain.", "The Debye temperature is that of a Debye spectrum with the same mean frequency, and can lie far from the usual one, which rests on the sound waves.", "The dispersion's lines are in the reciprocal axes of the conventional cell, and run from Γ up to the wave that doubles the primitive cell. A point with * is interpolated, which is least sure for the lowest branches, and can make a real mode imaginary. At ζ = 0 the longitudinal modes have their shift for that direction.", "Wavevectors q are in the reciprocal axes of the conventional cell. After ≡ comes the shortest equivalent one.", "The vibrations are calculated without spin–orbit coupling, which can shift them with such heavy atoms."], "caution": "The crystal's structure or ground state is in some doubt; see the notes after the results.", "structure": {"cell": {"a": 11.175, "b": 16.192, "c": 10, "beta": 117.56}, "sites": [["Tl", "8j", 0.097, 0.1541, 0.3353], ["Nb", "4i", 0.3978, 0, 0.1311], ["Nb", "8j", 0.1304, 0.4092, 0.1392], ["Br", "4g", 0, 0.2767, 0], ["Br", "4i", 0.1752, 0, 0.6578], ["Br", "4i", 0.258, 0, 0.3016], ["Br", "8j", 0.0356, 0.3881, 0.3299], ["Br", "8j", 0.1936, 0.2161, 0.6736], ["Br", "8j", 0.2167, 0.1126, 0.9906]], "relaxed_in": "r²SCAN+rVV10", "starting_structure": "a measured one from the Crystallography Open Database"}, "values": {"has_imaginary_modes": false, "highest_frequency_cm-1": 291, "optical_frequencies_at_gamma_cm-1": [25, 31, 31, 34, 35, 37, 38, 38, 42, 44, 46, 47, 47, 48, 52, 69, 70, 72, 77, 82, 85, 85, 89, 90, 95, 96, 97, 97, 97, 99, 99, 100, 101, 104, 105, 105, 106, 107, 119, 119, 120, 122, 123, 125, 126, 126, 128, 129, 131, 132, 133, 140, 153, 154, 158, 160, 164, 165, 165, 166, 168, 171, 183, 193, 200, 208, 209, 210, 223, 224, 224, 249, 255, 257, 258, 262, 264, 267, 280, 289, 290], "frequencies_at_zone_boundary_cm-1": {"q = (0, 0, 1/2)": [13, 15, 16, 17, 29, 32, 33, 35, 37, 38, 40, 43, 44, 46, 47, 48, 49, 53, 70, 72, 72, 74, 84, 84, 87, 88, 93, 94, 95, 96, 96, 97, 98, 99, 102, 102, 104, 105, 106, 107, 108, 117, 120, 121, 122, 122, 124, 126, 127, 128, 128, 130, 131, 135, 140, 153, 153, 160, 161, 164, 164, 165, 167, 169, 169, 182, 191, 200, 209, 209, 221, 222, 224, 224, 252, 255, 257, 259, 261, 265, 266, 278, 290, 291], "q = (1/2, 1/2, 1/2)": [14, 17, 23, 23, 29, 30, 33, 33, 36, 37, 40, 43, 44, 46, 47, 50, 51, 54, 69, 71, 73, 74, 81, 81, 86, 86, 90, 91, 94, 96, 97, 97, 100, 100, 102, 103, 104, 108, 108, 109, 110, 120, 120, 121, 123, 124, 125, 125, 127, 127, 128, 128, 131, 132, 140, 153, 155, 159, 160, 162, 164, 165, 166, 167, 172, 182, 196, 201, 208, 211, 217, 222, 224, 224, 249, 253, 257, 259, 261, 265, 266, 281, 288, 291], "q = (1/2, 1/2, 0)": [15, 16, 24, 29, 29, 31, 32, 35, 35, 36, 41, 42, 45, 45, 46, 51, 51, 55, 68, 68, 72, 78, 78, 82, 86, 89, 90, 91, 96, 97, 98, 99, 100, 101, 102, 102, 103, 106, 106, 106, 107, 116, 120, 121, 122, 123, 126, 127, 127, 128, 129, 129, 132, 132, 140, 154, 154, 159, 161, 162, 165, 165, 166, 167, 171, 180, 194, 202, 208, 209, 217, 223, 224, 224, 251, 253, 258, 260, 262, 264, 266, 278, 289, 290], "q = (1, 0, 0) ≡ (0, 1, 0)": [16, 20, 25, 26, 27, 31, 32, 34, 35, 37, 41, 44, 48, 49, 50, 51, 53, 56, 68, 68, 72, 76, 78, 83, 84, 90, 91, 91, 93, 94, 96, 97, 98, 98, 100, 102, 103, 104, 106, 108, 111, 119, 121, 122, 123, 124, 125, 127, 127, 128, 129, 131, 131, 132, 140, 153, 155, 158, 160, 162, 165, 165, 166, 166, 171, 180, 197, 200, 207, 210, 218, 223, 224, 224, 249, 252, 258, 261, 263, 264, 266, 282, 289, 289], "q = (1, 0, 1/2) ≡ (0, 1, 1/2)": [22, 23, 25, 26, 29, 32, 34, 34, 35, 36, 39, 43, 47, 48, 48, 52, 53, 53, 69, 70, 72, 74, 79, 83, 84, 88, 89, 91, 92, 97, 97, 97, 99, 99, 101, 104, 105, 106, 107, 107, 108, 116, 120, 122, 122, 122, 126, 126, 127, 127, 128, 129, 131, 132, 140, 155, 155, 158, 162, 163, 164, 165, 166, 166, 169, 180, 196, 204, 209, 213, 213, 222, 224, 224, 251, 252, 259, 260, 262, 264, 264, 278, 289, 290]}, "dispersion_cm-1": {"(ζ, 0, 0)": {"ζ = 0": [0, 0, 0, 25, 31, 31, 34, 35, 38, 38, 38, 42, 44, 45, 47, 48, 52, 53, 69, 70, 72, 77, 81, 85, 85, 89, 90, 96, 97, 97, 97, 97, 99, 100, 101, 101, 103, 105, 105, 106, 107, 119, 120, 122, 122, 123, 125, 126, 126, 128, 129, 132, 133, 133, 140, 153, 154, 159, 160, 164, 165, 165, 166, 168, 171, 183, 193, 200, 209, 210, 218, 223, 224, 224, 249, 255, 257, 260, 262, 264, 267, 280, 289, 290], "ζ = 1/2*": [16, 20, 23, 29, 30, 30, 32, 35, 36, 37, 39, 42, 43, 45, 47, 51, 51, 55, 68, 69, 72, 78, 78, 82, 87, 88, 89, 91, 96, 97, 97, 99, 100, 101, 102, 102, 104, 104, 106, 106, 107, 118, 120, 120, 121, 124, 126, 127, 128, 128, 129, 129, 131, 133, 140, 154, 154, 159, 161, 162, 165, 165, 166, 168, 170, 180, 194, 201, 209, 212, 216, 223, 224, 224, 251, 254, 259, 259, 262, 263, 266, 279, 289, 289], "ζ = 1": [16, 20, 25, 26, 27, 31, 32, 34, 35, 37, 41, 44, 48, 49, 50, 51, 53, 56, 68, 68, 72, 76, 78, 83, 84, 90, 91, 91, 93, 94, 96, 97, 98, 98, 100, 102, 103, 104, 106, 108, 111, 119, 121, 122, 123, 124, 125, 127, 127, 128, 129, 131, 131, 132, 140, 153, 155, 158, 160, 162, 165, 165, 166, 166, 171, 180, 197, 200, 207, 210, 218, 223, 224, 224, 249, 252, 258, 261, 263, 264, 266, 282, 289, 289]}, "(0, ζ, 0)": {"ζ = 0": [0, 0, 0, 25, 31, 31, 34, 35, 37, 38, 42, 43, 44, 45, 47, 48, 48, 52, 69, 70, 73, 77, 81, 85, 86, 89, 90, 95, 96, 97, 97, 99, 99, 99, 100, 101, 105, 105, 105, 106, 107, 119, 119, 120, 123, 124, 125, 126, 128, 128, 129, 131, 132, 133, 140, 153, 154, 158, 160, 164, 165, 165, 166, 168, 171, 183, 193, 200, 208, 210, 219, 223, 224, 224, 249, 255, 258, 258, 264, 264, 267, 280, 289, 290], "ζ = 1/2*": [9, 15, 21, 23, 30, 31, 32, 34, 35, 37, 42, 43, 45, 47, 49, 50, 50, 54, 68, 69, 72, 77, 80, 83, 85, 89, 91, 93, 94, 95, 96, 97, 98, 100, 101, 102, 103, 106, 106, 107, 108, 119, 119, 121, 122, 125, 126, 126, 127, 129, 129, 130, 131, 134, 140, 153, 154, 159, 160, 162, 165, 165, 165, 167, 171, 181, 195, 200, 208, 209, 219, 223, 224, 224, 249, 254, 258, 259, 263, 264, 266, 282, 289, 289], "ζ = 1": [16, 20, 25, 26, 27, 31, 32, 34, 35, 37, 41, 44, 48, 49, 50, 51, 53, 56, 68, 68, 72, 76, 78, 83, 84, 90, 91, 91, 93, 94, 96, 97, 98, 98, 100, 102, 103, 104, 106, 108, 111, 119, 121, 122, 123, 124, 125, 127, 127, 128, 129, 131, 131, 132, 140, 153, 155, 158, 160, 162, 165, 165, 166, 166, 171, 180, 197, 200, 207, 210, 218, 223, 224, 224, 249, 252, 258, 261, 263, 264, 266, 282, 289, 289]}, "(0, 0, ζ)": {"ζ = 0": [0, 0, 0, 25, 31, 31, 34, 35, 37, 38, 38, 44, 45, 45, 47, 48, 49, 52, 69, 70, 72, 78, 81, 85, 85, 89, 92, 95, 96, 97, 97, 97, 99, 99, 100, 101, 103, 105, 105, 107, 107, 119, 120, 121, 122, 123, 125, 126, 126, 128, 129, 132, 133, 133, 140, 153, 154, 159, 160, 164, 165, 165, 166, 168, 171, 183, 193, 200, 208, 209, 220, 223, 224, 224, 249, 255, 257, 259, 262, 265, 267, 280, 289, 290], "ζ = 1/4*": [7, 9, 22, 24, 27, 29, 32, 34, 37, 37, 39, 42, 45, 46, 47, 48, 52, 53, 69, 71, 72, 76, 83, 83, 87, 88, 93, 94, 95, 96, 97, 97, 98, 99, 102, 102, 103, 104, 105, 108, 108, 118, 121, 121, 121, 122, 125, 126, 127, 128, 128, 131, 132, 134, 140, 153, 153, 160, 160, 164, 164, 165, 166, 168, 170, 183, 192, 200, 209, 209, 220, 223, 224, 224, 250, 255, 257, 259, 261, 265, 267, 279, 289, 290], "ζ = 1/2": [13, 15, 16, 17, 29, 32, 33, 35, 37, 38, 40, 43, 44, 46, 47, 48, 49, 53, 70, 72, 72, 74, 84, 84, 87, 88, 93, 94, 95, 96, 96, 97, 98, 99, 102, 102, 104, 105, 106, 107, 108, 117, 120, 121, 122, 122, 124, 126, 127, 128, 128, 130, 131, 135, 140, 153, 153, 160, 161, 164, 164, 165, 167, 169, 169, 182, 191, 200, 209, 209, 221, 222, 224, 224, 252, 255, 257, 259, 261, 265, 266, 278, 290, 291]}}, "density_of_states": {"bin_width_cm-1": 20, "percent_of_modes": [2, 10, 9, 5, 13, 11, 14, 5, 8, 2, 5, 4, 5, 4, 3]}, "mean_frequency_cm-1": 128, "mean_frequency_by_element_cm-1": {"Tl": 42, "Nb": 203, "Br": 122}, "debye_temperature_of_the_mean_frequency_K": 245, "widest_gap_cm-1": 25, "branch_groups": [{"branches": 18, "range_cm-1": [0, 56], "kinetic_energy_percent": {"Tl": 61, "Br": 32}}, {"branches": 37, "range_cm-1": [68, 141], "kinetic_energy_percent": {"Br": 90}}, {"branches": 10, "range_cm-1": [153, 172], "kinetic_energy_percent": {"Br": 82, "Nb": 18}}, {"branches": 1, "range_cm-1": [179, 183], "kinetic_energy_percent": {"Br": 80, "Nb": 20}}, {"branches": 8, "range_cm-1": [191, 224], "kinetic_energy_percent": {"Nb": 58, "Br": 41}}, {"branches": 7, "range_cm-1": [249, 267], "kinetic_energy_percent": {"Nb": 73, "Br": 27}}, {"branches": 3, "range_cm-1": [278, 291], "kinetic_energy_percent": {"Nb": 75, "Br": 25}}], "zero_point_energy_meV_per_atom": 23.8, "vibrational_free_energy_meV_per_atom": {"50 K": 22, "100 K": 15, "200 K": -13, "298 K": -52, "600 K": -215, "1000 K": -491}, "vibrational_entropy_J_per_K_mol_atoms": {"50 K": 8.4, "100 K": 18.8, "200 K": 33.3, "298 K": 42.7, "600 K": 59.7, "1000 K": 72.4}, "isochoric_heat_capacity_J_per_K_mol_atoms": {"50 K": 11.2, "100 K": 18.5, "200 K": 22.8, "298 K": 23.9, "600 K": 24.7, "1000 K": 24.9}, "isochoric_specific_heat_at_298_K_J_per_g_K": 0.238, "mean_on_site_force_constant_N_per_m": {"Tl": 25, "Nb": 254, "Br": 84}, "rms_displacement_along_one_axis_at_298_K_Å": {"Tl": 0.187, "Nb": 0.115, "Br": 0.149}, "rms_displacement_along_one_axis_at_0_K_Å": {"Tl": 0.048, "Nb": 0.037, "Br": 0.049}, "rms_displacement_by_axis_at_298_K_Å": {"Tl": {"a": 0.179, "b": 0.191, "c": 0.192}, "Nb": {"a": 0.115, "b": 0.12, "c": 0.115}, "Br": {"a": 0.148, "b": 0.154, "c": 0.146}}}, "ground_state": {"method": "r²SCAN+rVV10", "program": "dft", "energy_above_hull_meV_per_atom": 0, "magnetic_order": "none"}, "notes_on_the_results": {"notes": ["The optical frequencies at Γ are without the shift of the longitudinal modes, which takes none above the highest.", "The zone's boundary is listed only where a wave doubles the cell. The softest mode there has 51% of its kinetic energy on Br, 28% on Tl and 21% on Nb, and moves the atoms mostly along b.", "The remaining notes are on the crystal's structure and ground state.", "At its size, the gap in r²SCAN+rVV10 is typically 20 to 40% too narrow, by our tests, and can be under half the real one."]}, "run_times": {"this_property": ["r²SCAN+rVV10 single point, 200 runs: from 12 s (28 atoms, 32 k-points) to 2.0 min (56 atoms, 16 k-points) on 16 vCPUs, summing to 2.5 h.", "r²SCAN DFPT permittivity and Born charges with their ground state (28 atoms, 36 k-points, further k-points of its own for the field's response): 2.0 min on 16 vCPUs (Intel Xeon).", "phonopy, phonon spectrum and thermal properties from given force constants (28 atoms): 6 s on 4 vCPUs (AMD EPYC).", "phonopy, phonon density of states from given force constants (28 atoms): 2 s on 4 vCPUs (AMD EPYC).", "phonopy, phonon dispersion from given force constants (28 atoms): 1 s on 4 vCPUs (AMD EPYC).", "Together these used 40 vCPU-hours."]}}